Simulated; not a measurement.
{"formula": "CdS", "space_group": "Pm-3n", "property": "electric field gradients and quadrupole couplings", "method": {"name": "r²SCAN+rVV10", "program": "dft", "known_error": "In our tests on 74 crystals, 83 quadrupole couplings of various elements lay typically 10% from the measured ones, and within 25% four times in five, though small ones can be far off."}, "notes": ["The gradients are for atoms at rest. Vzz is the tensor's principal value of largest size. A coupling is the size of eQVzz/h, for the isotope's tabulated quadrupole moment Q (Stone, IAEA, INDC(NDS)-0833, 2021).", "The remaining notes are on the crystal's structure and ground state.", "The gap in r²SCAN+rVV10 is typically 20 to 30% too narrow, by our tests."], "caution": "The crystal's structure or ground state is in some doubt; see the notes after the results.", "values": {"sites": {"Cd": {"Vzz_1e21_V_per_m2": -7.41, "asymmetry": 0.0}, "S": {"Vzz_1e21_V_per_m2": 0.78, "asymmetry": 0.0, "Vzz_axis": "along ⟨100⟩", "isotope": "33S", "quadrupole_coupling_size_MHz": 1.3, "highest_NQR_line_MHz": 0.651}}}, "structure": {"cell": {"a": 7.201}, "sites": [["Cd", "6c", 0.25, 0, 0.5], ["S", "6d", 0.25, 0.5, 0]], "relaxed_in": "r²SCAN+rVV10", "starting_structure": "a calculated one from the Alexandria database"}, "ground_state": {"method": "r²SCAN+rVV10", "program": "dft", "energy_above_hull_meV_per_atom": 138, "magnetic_order": "none"}, "notes_on_the_results": {"notes": ["Among the atoms of S, Vzz lies along 3 different directions.", "By Löwdin's projections, S's p orbital along the axis of Vzz holds 1.72 electrons, and the two across it 1.77 each on average. These counts move charge from anions to cations, so they compare only between sites with like neighbours, and to about 0.03 electron. In our tests an imbalance of under 0.2 electron followed the gradient poorly.", "The remaining notes are on the crystal's structure and ground state.", "The crystal lies 138 meV per atom above another structure of this formula, a measured one (COD 1011054) in space group P6_3mc."]}, "run_times": {"this_property": ["r²SCAN+rVV10 single point with electric field gradients (12 atoms, 5×5×5 k-mesh): 7 s on 4 vCPUs (AMD EPYC).", "r²SCAN+rVV10 single point (12 atoms, 5×5×5 k-mesh): 9 s on 4 vCPUs (AMD EPYC).", "Together these used 64 vCPU-seconds."]}}